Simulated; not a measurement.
{"formula": "BaNi2P2", "space_group": "Fddd", "property": "plasma frequency and Fermi velocity", "method": {"name": "r²SCAN", "program": "The DFT code and BoltzTraP2 26.3.1", "known_error": "In our tests on 28 metals, its plasma frequencies missed the measured ones by 13% in the median and were mostly too high, most of all in the magnets Fe and FeSn, at 1.7 and 2.6 times the measured."}, "notes": ["BoltzTraP2 interpolated the bands from 3736 irreducible k-points. The sums over the Fermi surface are at 300 K, without spin–orbit coupling. The plasma frequency is Drude's, unscreened. All electrons are taken to have one mean free path λ, which isn't calculated. Correlations that make electrons heavier are left out."], "caution": "The crystal's structure or ground state is in some doubt; see the notes after the results.", "values": {"plasma_frequency_eV": 3.33, "rms_fermi_velocity_1e5_m_per_s": 3.68, "resistivity_times_mean_free_path_1e-16_ohm_m2": 17.6, "lowest_plasma_frequency_eV": 3.0, "highest_plasma_frequency_eV": 3.59, "resistivity_times_mean_free_path_along_best_axis_1e-16_ohm_m2": 13.2, "resistivity_times_mean_free_path_along_worst_axis_1e-16_ohm_m2": 23.4}, "structure": {"origin_choice": 2, "cell": {"a": 6.487, "b": 10.595, "c": 10.511}, "sites": [["Ba", "8a", 0.125, 0.125, 0.125], ["Ni", "16f", 0.125, 0.4986, 0.125], ["P", "16g", 0.125, 0.125, 0.4542]], "relaxed_in": "r²SCAN", "starting_structure": "a calculated one from the Alexandria database"}, "ground_state": {"method": "r²SCAN", "program": "dft", "energy_above_hull_meV_per_atom": 29, "magnetic_order": "none"}, "notes_on_the_results": {"notes": ["The plasma frequency is 3.59 eV along b, 3.38 along c and 3.00 along a, with a root mean square of 3.33. On their own k-mesh, these sums have 0.57 states per eV and atom at the Fermi level.", "The resistivity times λ is 13.2 × 10⁻¹⁶ Ω m² along b, 19.0 along c and 23.4 along a, with a harmonic mean of 17.6.", "The remaining notes are on the crystal's structure and ground state.", "The crystal lies 29 meV per atom above another structure of this formula, one from the Materials Project in space group I4/mmm."]}, "run_times": {"this_property": ["r²SCAN single point with band energies, 11 runs (10 atoms, 256 k-points): from 10 s (bands at 95 k-points) to 32 s (bands at 1,245 k-points) on 16 vCPUs (AMD EPYC), summing to 3.8 min.", "BoltzTraP2, band interpolation and Boltzmann transport, 4 runs (10 atoms, 6 bands): from 3 s (200 irreducible k-points) to 11 s (1,331 irreducible k-points) on 4 vCPUs (AMD EPYC), summing to 23 s.", "BoltzTraP2, band interpolation and Boltzmann transport (10 atoms, 6 bands, 3,736 irreducible k-points): 40 s on 32 vCPUs (AMD EPYC).", "Together these used 84 vCPU-minutes."]}}